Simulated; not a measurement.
{"formula": "Bi5MnFe4O15", "space_group": "P1", "property": "effective masses", "method": {"name": "r²SCAN+U without spin–orbit coupling or phonons, as the bare bands' conductivity masses, averaged over each edge's carriers at 300 K", "program": "The DFT code and BoltzTraP2 26.3.1"}, "notes": ["A carrier's mass is the harmonic mean over directions.", "The distance to the next band is the least at one k-point, among the states within 0.1 eV of the edge.", "A density-of-states mass is that of one band with both spins which would hold as many carriers.", "The moments are held in their order, which a real crystal may have lost at 300 K. Another order, even of nearly the same energy, can halve or double a heavy mass.", "Values are capped at 50 mₑ. A heavier mass is only rough, and the interpolation's noise can make it far too light.", "The calculated cell is nearly 5 copies of a smaller one. That folds the bands, so the next band can be the same one, brought from another wavevector.", "These masses can depend strongly on the U, and with the same U two codes differed by a quarter in one of our tests. Real carriers in such a crystal may hop as small polarons, which are left out.", "The remaining notes are on the crystal's structure and ground state.", "In our tests on oxides, the gap in r²SCAN with a U missed measured ones by 0.5 eV on average, and was about as often too wide as too narrow.", "r²SCAN+U can choose the wrong magnetic order, or give one to a crystal that really has none."], "caution": "Some of these results are doubtful; see the notes after them.", "structure": {"cell": {"a": 5.685, "b": 9.663, "c": 12.347, "alpha": 97.81, "beta": 101.87, "gamma": 105.3}, "sites": [["Bi", "1a", 0, 0, 0], ["Bi", "1a", 0.0851, 0.9003, 0.3008], ["Bi", "1a", 0.1927, 0.8003, 0.6008], ["Bi", "1a", 0.3003, 0.7031, 0.9038], ["Bi", "1a", 0.3947, 0.5962, 0.1981], ["Bi", "1a", 0.4961, 0.4981, 0.5048], ["Bi", "1a", 0.5838, 0.3966, 0.7941], ["Bi", "1a", 0.6963, 0.3022, 0.1008], ["Bi", "1a", 0.8023, 0.1993, 0.3968], ["Bi", "1a", 0.8874, 0.0983, 0.6983], ["Mn", "1a", 0.3182, 0.2461, 0.2707], ["Mn", "1a", 0.8192, 0.7436, 0.7692], ["Fe", "1a", 0.0163, 0.5463, 0.3678], ["Fe", "1a", 0.1013, 0.4442, 0.6664], ["Fe", "1a", 0.2053, 0.3437, 0.9642], ["Fe", "1a", 0.4027, 0.1419, 0.5638], ["Fe", "1a", 0.5143, 0.049, 0.8699], ["Fe", "1a", 0.605, 0.9454, 0.1662], ["Fe", "1a", 0.7015, 0.8417, 0.4669], ["Fe", "1a", 0.9085, 0.6448, 0.0667], ["O", "1a", 0.0279, 0.6307, 0.7138], ["O", "1a", 0.0372, 0.6381, 0.2356], ["O", "1a", 0.074, 0.4792, 0.0483], ["O", "1a", 0.0935, 0.4534, 0.507], ["O", "1a", 0.0984, 0.9737, 0.5034], ["O", "1a", 0.201, 0.9017, 0.8599], ["O", "1a", 0.2207, 0.4334, 0.8337], ["O", "1a", 0.2616, 0.2726, 0.6474], ["O", "1a", 0.2586, 0.4292, 0.3149], ["O", "1a", 0.2989, 0.2613, 0.1162], ["O", "1a", 0.3061, 0.774, 0.0962], ["O", "1a", 0.3814, 0.6958, 0.4558], ["O", "1a", 0.417, 0.2384, 0.4319], ["O", "1a", 0.435, 0.2271, 0.9204], ["O", "1a", 0.4578, 0.0786, 0.2501], ["O", "1a", 0.4911, 0.0607, 0.7113], ["O", "1a", 0.4878, 0.5646, 0.6987], ["O", "1a", 0.5833, 0.5003, 0.0518], ["O", "1a", 0.6392, 0.0381, 0.0372], ["O", "1a", 0.632, 0.0239, 0.5186], ["O", "1a", 0.686, 0.875, 0.85], ["O", "1a", 0.6804, 0.853, 0.309], ["O", "1a", 0.7308, 0.3727, 0.3018], ["O", "1a", 0.7705, 0.3005, 0.6492], ["O", "1a", 0.8341, 0.8394, 0.6421], ["O", "1a", 0.8421, 0.8284, 0.1178], ["O", "1a", 0.8765, 0.6793, 0.4511], ["O", "1a", 0.8927, 0.6577, 0.9055], ["O", "1a", 0.9064, 0.1733, 0.9042], ["O", "1a", 0.9587, 0.0946, 0.2574]], "relaxed_in": "r²SCAN+U (U = 1.7 eV on Mn and 2.5 eV on Fe)", "starting_structure": "a calculated one from the Materials Project"}, "values": {"electron_mass_mₑ": "over 50", "electron_masses_by_direction_mₑ": {"at 3° from a": 46, "at 11° from c": "over 50", "at 2° from the normal to the ac plane": "over 50"}, "electron_density_of_states_mass_mₑ": 10, "effective_density_of_conduction_states_at_300_K_per_cm3": 8.5e+20, "distance_to_the_next_conduction_band_of_its_spin_eV": 0.63, "distance_to_the_conduction_bottom_of_the_other_spin_eV": 0.04, "hole_mass_mₑ": 11, "hole_masses_by_direction_mₑ": {"at 14° from [110]": 4.5, "at 16° from [1−10]": 17, "normal to the ab plane": "over 50"}, "hole_density_of_states_mass_mₑ": 6.8, "effective_density_of_valence_states_at_300_K_per_cm3": 4.4e+20, "distance_to_the_next_valence_band_of_its_spin_eV": 0.44, "distance_to_the_valence_top_of_the_other_spin_eV": 0.01}, "ground_state": {"method": "r²SCAN+U", "program": "dft", "energy_above_hull_meV_per_atom": 16, "magnetic_order": "ferrimagnetic"}, "notes_on_the_results": {"notes": ["Electrons: 45.7 mₑ at 3° from a, 120 at 11° from c and 350 at 2° from the normal to the ac plane, with a harmonic mean of 91. Their density-of-states mass, that of one band with both spins which would hold as many carriers as all their valleys do, is 10.5 mₑ. At the edge's own wavevector, the next band of its spin lies 0.78 eV higher. Among the states within 0.1 eV of the edge, that vertical distance falls to about 0.63 eV. The other spin's edge lies about 0.04 eV higher.", "Holes: 4.49 mₑ at 14° from [110], 17.2 at 16° from [1−10] and 210 normal to the ab plane, with a harmonic mean of 10.5. Their density-of-states mass, that of one band with both spins which would hold as many carriers as all their valleys do, is 6.78 mₑ. At the edge's own wavevector, the next band of its spin lies 0.48 eV lower. Among the states within 0.1 eV of the edge, that vertical distance falls to about 0.44 eV. The other spin's edge lies about 0.01 eV lower.", "The gap of these bands, 1.45 eV, is well under HSE06's, 2.69, but HSE06 can overstate the gaps of such compounds, so either may be the nearer.", "The remaining notes are on the crystal's structure and ground state.", "Its opposed Mn and Fe moments are equal, as in an antiferromagnet, and it counts as ferrimagnetic only because no symmetry relates their sites."], "on_the_method": {"known_error": "We have no test on magnets or on bands as narrow as its electrons' and holes', whose masses depend strongly on the functional and the U, and whose real carriers often hop as small polarons."}}, "run_times": {"this_property": ["r²SCAN+U single point with band energies, 7 runs (50 atoms, 72 k-points, spin-polarised): from 2.4 min (bands at 55 k-points) to 6.6 min (bands at 160 k-points) on 16 vCPUs (AMD EPYC), summing to 36 min.", "BoltzTraP2, band interpolation and Boltzmann transport (50 atoms, 5 bands, 319 irreducible k-points): 2 s on 4 vCPUs (Intel Xeon).", "Together these used 9.7 vCPU-hours."]}}